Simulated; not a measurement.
{"formula": "CaZn3(CO3)4", "space_group": "R32", "property": "refractive index and optical absorption", "method": {"name": "r²SCAN by independent particles, moved to HSE06's gap, without excitons, local fields, phonons or spin–orbit coupling", "program": "dft", "known_error": "In our tests on 54 crystals with direct gaps over 1.2 eV, it missed the refractive index measured below the gap by 3% on average, while Abbe numbers were about a quarter too high, and absorption near the edge was often only half the measured."}, "notes": ["Local fields, which are strong in a molecule or a molecular ion, would lower the index most along its bonds, and can halve the birefringence, though they hardly changed a carbonate's.", "Coordinates of k are in the reciprocal axes of the conventional cell.", "The remaining notes are on the crystal's structure and ground state.", "The gap in r²SCAN is typically 20 to 30% too narrow, by our tests."], "structure": {"cell": {"a": 9.53, "c": 7.807}, "sites": [["Ca", "3a", 0, 0, 0], ["Zn", "9d", 0.5379, 0, 0], ["C", "3b", 0, 0, 0.5], ["C", "9e", 0.4581, 0, 0.5], ["O", "9e", 0.5932, 0, 0.5], ["O", "9e", 0.8651, 0, 0.5], ["O", "18f", 0.0076, 0.2054, 0.1807]], "relaxed_in": "r²SCAN", "starting_structure": "a calculated one from the Alexandria database"}, "values": {"refractive_index_at_long_wavelengths": 1.71, "electronic_permittivity": 2.94, "refractive_index_at_589_nm": 1.73, "refractive_index_at_589_nm_by_polarisation": {"across c": 1.79, "along c": 1.6}, "birefringence_at_long_wavelengths": 0.186, "birefringence_at_589_nm": 0.196, "abbe_number": 60, "onset_of_direct_absorption_at_1_per_μm_eV": 6.78, "onset_above_band_gap_eV": 0.77, "onset_of_direct_absorption_at_10_per_μm_eV": 7.28, "direct_absorption_at_589_nm_per_μm": 0, "efficiency_of_an_ideal_solar_cell_0.5_μm_thick_by_direct_absorption_percent": 0.0}, "ground_state": {"method": "r²SCAN", "program": "dft", "energy_above_hull_meV_per_atom": 16, "magnetic_order": "none"}, "notes_on_the_results": {"notes": ["Every transition is moved up by 1.38 eV, which makes the least direct gap 6.20 eV, as in HSE06. The band gap in HSE06 is 6.00 eV, and without phonons nothing is absorbed between the two.", "The transition across r²SCAN's least direct gap, at a point near k = (0, 0, 0.86), is forbidden or nearly so: its Kane energy 2|p|²/m is under 0.01 eV. The first transition at that point whose mean Kane energy is 1 eV or more lies 1.35 eV higher.", "Direct absorption that is under 1 per μm, but can still matter in a thick piece, begins at the least direct gap of 6.20 eV.", "Some polarisation reaches 1 per μm at 6.75 eV, and at 6.96 eV all of them do, a spread of 0.22 eV. By axis, it is first reached at 6.75 eV across c and 6.96 eV along c.", "Up to 13 eV, the mean ε₂, smoothed, has peaks of 2.9 at 8.0 eV and 3.3 at 8.9 eV.", "The onsets share the error of HSE06's gap. In our tests on crystals other than halides to which it gave 4 to 6 eV, HSE06 missed 14 measured band gaps by 0.4 eV on average, nearly always too narrow, and 28 edges of absorption by as much, either way."]}, "run_times": {"this_property": ["HSE06 single point with band energies (20 atoms, 3×3×3 k-mesh, bands at 5 k-points): 25 s on 16 vCPUs (AMD EPYC).", "r²SCAN single point with independent-particle optics, 2 runs (20 atoms, 100 k-points): 28 s (1 k-point for the optics, 39 empty bands) and 3.9 min (55 empty bands) on 4 vCPUs (AMD EPYC).", "Together these used 24 vCPU-minutes."]}}